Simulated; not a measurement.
{"formula": "Sc3ZnGa2", "space_group": "P-3m1", "property": "relaxed structure and formation energy", "method": {"name": "r²SCAN", "program": "dft", "known_error": "On alloys and other crystals with few anions or none in our tests, it missed measured formation enthalpies by 0.05 eV per atom and volumes by 1.5% on average. Its competing phases and elements may have used one too. Put on one zero, their energies agreed within 0.13 meV per atom in nine of ten, but about one magnetic run in fifty ended in another state."}, "notes": ["A learned potential took the relaxation's first steps, and DFT finished it. No distortion of lower symmetry was looked for, except any that an order of spins or orbitals brings, so the crystal may be unstable against one.", "The hull is built from a list of measured and predicted phases of these elements, in the same method. Most of those were relaxed by a learned potential and then loosely by DFT, which in a few left the potential's cell as it was.", "In our tests the cohesive energies of 22 transition metals missed by 0.4 eV per atom on average, and a compound carries its elements' errors in proportion.", "The states at the Fermi level are averaged over about 0.1 eV.", "A label such as Sc1 counts that element's sites, in the structure's order.", "The formation energy is relative to hcp Sc (ferromagnetic in r²SCAN, unlike the real metal; the moments lower that metal by about 40 meV per Sc atom), hcp Zn and α-Ga.", "Our list of phases has no other structure of this formula, so none was compared."], "values": {"formation_energy_eV_per_atom": -0.587, "energy_above_hull_meV_per_atom": 22, "cohesive_energy_eV_per_atom": 3.79, "band_gap_eV": 0.0, "states_at_fermi_level_per_eV_per_atom": 0.52, "unenhanced_sommerfeld_coefficient_mJ_per_K2_per_mol_of_atoms": 1.24, "density_g_per_cm3": 5.08, "volume_Å3_per_atom": 18.52, "magnetic_order": "none", "dimensions_of_bonding": 3, "is_polar": false, "nearest_neighbours_Å": {"Sc–Ga": 2.84, "Sc–Zn": 2.88}, "neighbours": {"Sc1": "5 Ga (3 at 2.87, 1 at 2.88 and 1 at 2.89 Å), 3 Zn at 2.88 Å and 6 Sc at 3.34 Å", "Sc2": "7 Ga (3 at 2.88, 3 at 2.91 and 1 at 2.95 Å), 1 Zn at 2.88 Å and 6 Sc (3 at 3.32 and 3 at 3.34 Å)", "Sc3": "4 Ga (1 at 2.84 and 3 at 2.88 Å), 4 Zn (1 at 2.88 and 3 at 2.90 Å) and 6 Sc (3 at 3.31 and 3 at 3.34 Å)", "Zn": "8 Sc (5 at 2.88 and 3 at 2.90 Å) and 6 Ga (3 at 3.29 and 3 at 3.34 Å)", "Ga1 and Ga2": "8 Sc at 2.88 to 2.89 Å [cube]", "Ga3": "8 Sc at 2.84 to 2.95 Å and 3 Zn at 3.29 Å"}, "shortest_distances_of_other_pairs_Å": {"Ga–Ga": 3.37}, "lowest_mixture_of_other_formulas": [{"formula": "Sc3Ga2", "space_group": "I4/mcm", "share_of_atoms": 0.5, "formation_energy_eV_per_atom": -0.643, "structure_is_from": "the Materials Project"}, {"formula": "ScZnGa", "space_group": "P6_3mc", "share_of_atoms": 0.3, "formation_energy_eV_per_atom": -0.617, "structure_is_from": "our own calculations"}, {"formula": "Sc3Zn2Ga", "space_group": "P-3m1", "share_of_atoms": 0.2, "formation_energy_eV_per_atom": -0.509, "structure_is_from": "Alexandria"}], "energy_above_that_mixture_meV_per_atom": 22}, "structure": {"cell": {"a": 4.714, "c": 11.551}, "sites": [["Sc", "2c", 0, 0, 0.2504], ["Sc", "2d", "1/3", "2/3", 0.0824], ["Sc", "2d", "1/3", "2/3", 0.5819], ["Zn", "2d", "1/3", "2/3", 0.3321], ["Ga", "1a", 0, 0, 0], ["Ga", "1b", 0, 0, 0.5], ["Ga", "2d", "1/3", "2/3", 0.8274]], "relaxed_in": "r²SCAN", "before_relaxation": {"source": "a calculated one from the Alexandria database", "space_group": "P-3m1", "cell": {"a": 4.74, "c": 11.586}, "sites": [["Sc", "2c", 0, 0, 0.2503], ["Sc", "2d", "1/3", "2/3", 0.0825], ["Sc", "2d", "1/3", "2/3", 0.5819], ["Zn", "2d", "1/3", "2/3", 0.3323], ["Ga", "1a", 0, 0, 0], ["Ga", "1b", 0, 0, 0.5], ["Ga", "2d", "1/3", "2/3", 0.8276]]}}, "notes_on_the_results": {"notes": ["The relaxed crystal is itself among the listed phases, one from Alexandria.", "No lower state came from starting with parallel or opposed spins. The first, coarse run had moments, which died in the relaxation."]}, "run_times": {"relaxation_and_ground_state": ["The learned potential PET-MAD, first guess at the structure, which DFT may not use (12 atoms): 9 s on 4 vCPUs (AMD EPYC).", "r²SCAN single point, 12 runs (12 atoms): from 11 s (243 k-points, light settings) to 40 s (243 k-points, spin-polarised, light settings) on 4 vCPUs (AMD EPYC), summing to 5.1 min.", "r²SCAN relaxation, 2 runs (12 atoms, 243 k-points, spin-polarised, 4 steps): 16 to 17 s each on 16 vCPUs (AMD EPYC).", "r²SCAN single point with band energies (12 atoms, 243 k-points, bands at 139 k-points): 13 s on 16 vCPUs (AMD EPYC).", "Together these used 33 vCPU-minutes."]}}